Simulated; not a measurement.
{"formula": "La2ZnSb", "space_group": "Amm2", "property": "orbital make-up of the electronic states", "method": {"name": "r²SCAN+rVV10, with Löwdin's projections of the states", "program": "our DFT code", "known_error": "In our tests on 61 crystals, our DFT code and VASP agreed within 0.05 eV on a centre and 1 point on a share nine times in ten, but another choice of orbitals often changes a share by 10 to 60% of itself, and typically moves a centre by 0.1 eV, or by 0.3 for an early metal's d and 0.7 for a metal's p."}, "notes": ["Our DFT code projects the states on free atoms' orbitals, made orthogonal by Löwdin's method, and our own script averages over energy, so counts and shares are approximate.", "A shell's centre is the mean energy of the middle 80% of its filled states, over all its element's atoms, and its marks are the means around their 10% and 90% points. Its count includes its share of the bonds, so a formally empty shell has one too.", "In our tests against measurement (in arXiv:1505.05245 and arXiv:2007.11150), r²SCAN put the d states of Zn and Cd 1.6 to 3.2 eV too high.", "Energies are from the Fermi level, and states are counted down to −12 eV, or −17 for La 5d, Zn 3d, Sb 5s and Sb 5p. A shell may have gaps between its marks, so its centre is a mean and needn't be a level. Weight in a distant band can pull a mark far out, and the centre too.", "Densities of states are of both spins, and are converged to about 5%, except beside narrow peaks and in dips. Those at the Fermi level are averaged over about 0.1 eV, so beside a steep edge they take in its tail.", "The rest of the states lies in shells that aren't named, such as most elements' outer s, or in no orbital, as between the atoms. Most metals' empty p shells aren't projected on, so their neighbours' counts and shares take in part of that weight.", "The d shell of La is wide enough to take in part of the neighbours' states, so its weight in the filled states and at the Fermi level can be too high.", "The f shell of La is empty in the free atom, so its count is mixed in from other states, and its weight in the filled states and at the Fermi level depends much on the projection.", "These states are calculated without spin–orbit coupling, which would split Sb 5p.", "The remaining notes are on the crystal's structure and ground state.", "r²SCAN+rVV10 can give a metal moments that are too large, or that the real one lacks, and can choose the wrong order."], "values": {"filled_shells": {"La 5d": {"electrons_per_atom": 2.3, "centre_eV": -1.68, "lower_mark_eV": -5.6, "upper_mark_eV": -0.3}, "La 4f": {"electrons_per_atom": 0.1, "centre_eV": -1.59, "lower_mark_eV": -4.6, "upper_mark_eV": -0.2}, "Zn 3d": {"electrons_per_atom": 9.9, "centre_eV": -7.26, "lower_mark_eV": -7.3, "upper_mark_eV": -7.2}, "Sb 5s": {"electrons_per_atom": 1.5, "centre_eV": -9.74, "lower_mark_eV": -10.1, "upper_mark_eV": -7.4}, "Sb 5p": {"electrons_per_atom": 3.8, "centre_eV": -2.81, "lower_mark_eV": -4.8, "upper_mark_eV": -1.6}}, "states_at_the_fermi_level_per_eV_per_atom": 0.75, "mean_states_per_eV_per_atom_in_ranges_from_the_fermi_level": {"−1.5 to 0 eV": 0.54, "−0.3 to 0 eV": 0.54, "0 to 0.3 eV": 0.71, "0 to 1.5 eV": 0.89}, "shares_at_the_fermi_level_percent": {"La 5d": 71, "La 4f": 5, "Sb 5p": 3, "the rest": 20}, "states_at_the_fermi_level_per_eV_per_atom_of_its_element": {"La 5d": 1.06, "La 4f": 0.077, "Zn 3d": 0.011, "Sb 5s": 0.01, "Sb 5p": 0.081}}, "structure": {"cell": {"a": 4.35, "b": 4.566, "c": 11.868}, "sites": [["La", "2a", 0, 0, 0], ["La", "2b", 0.5, 0, 0.2908], ["Zn", "2a", 0, 0, 0.7306], ["Sb", "2b", 0.5, 0, 0.5771]], "relaxed_in": "r²SCAN+rVV10", "starting_structure": "a calculated one from the Alexandria database"}, "ground_state": {"method": "r²SCAN+rVV10", "program": "our DFT code", "energy_above_hull_meV_per_atom": 80, "magnetic_order": "antiferromagnetic"}, "notes_on_the_results": {"notes": ["Within 1.5 eV of the Fermi level the density of states, per eV and atom and averaged over about 0.1 eV, is highest (1.98) at the upper end of that range. Within 1.5 eV of the Fermi level it is lowest (0.11) at −1.25 eV."]}, "run_times": {"this_property": ["Our DFT code, r²SCAN+rVV10 single point with density of states (8 atoms, 192 k-points, 1,350-point k-mesh for the density of states, spin-polarised): 70 s on 16 vCPUs (AMD EPYC)."]}}